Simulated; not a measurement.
{"formula": "BaPt2Sn2", "space_group": "P4/nmm", "property": "electric field gradients and quadrupole couplings", "method": {"name": "r²SCAN", "program": "dft", "known_error": "These runs use's own PAW data, which differ from the ground state's."}, "notes": ["The gradients are for atoms at rest. Vzz is the tensor's principal value of largest size. A coupling is the size of eQVzz/h, for the isotope's tabulated quadrupole moment Q (Stone, IAEA, INDC(NDS)-0833, 2021). A site's number counts its element's sites in the structure's order.", "Spin–orbit coupling is left out, which can move the gradients at and beside Pt and Sn. In our tests it moved some heavy elements' by next to nothing, and Bi's in Bi₂Se₃ by over half."], "caution": "Some of these results are doubtful; see the notes after them.", "structure": {"origin_choice": 2, "cell": {"a": 4.769, "c": 10.679}, "sites": [["Ba", "2c", 0.25, 0.25, 0.2464], ["Pt", "2a", 0.75, 0.25, 0], ["Pt", "2c", 0.25, 0.25, 0.6245], ["Sn", "2b", 0.75, 0.25, 0.5], ["Sn", "2c", 0.25, 0.25, 0.8801]], "relaxed_in": "r²SCAN", "starting_structure": "a calculated one from the Open Quantum Materials Database"}, "values": {"sites": {"Ba": {"Vzz_1e21_V_per_m2": 1.76, "asymmetry": 0.0, "isotope": "137Ba", "quadrupole_coupling_size_MHz": 10.0, "highest_NQR_line_MHz": 5.01}, "Pt1": {"Vzz_1e21_V_per_m2": 11.8, "asymmetry": 0.0, "Vzz_axis": "along c"}, "Pt2": {"Vzz_1e21_V_per_m2": -3.13, "asymmetry": 0.0, "Vzz_axis": "along c (towards a neighbouring Sn)"}, "Sn1": {"Vzz_1e21_V_per_m2": -11.0, "asymmetry": 0.0}, "Sn2": {"Vzz_1e21_V_per_m2": -3.08, "asymmetry": 0.0}}}, "ground_state": {"method": "r²SCAN", "program": "dft", "energy_above_hull_meV_per_atom": 11, "magnetic_order": "none"}, "notes_on_the_results": {"notes": ["At Pt2, a coarser mesh of k-points changes the gradient by 9%.", "By Löwdin's projections in the DFT code, Pt1's d orbitals hold 9.13 electrons, and dxy + dx²−y² − (dxz + dyz)/2 − dz² is −0.05, with z along the axis of Vzz; Pt2's d orbitals hold 9.08 electrons, and dxy + dx²−y² − (dxz + dyz)/2 − dz² is −0.08, with z along the axis of Vzz. These counts move charge from anions to cations, so they compare only between sites with like neighbours, and to about 0.03 electron. A positive imbalance makes Vzz more positive, but uneven p orbitals, which aren't counted, often outweigh it.", "The gradient at Pt1 and Pt2 is what is left of large parts that cancel.", "At Ba, Sn1 and Sn2, a coarser mesh of k-points may change the gradient by up to a quarter, or by 0.04 × 10²¹ V/m² where it is small.", "We haven't compared a gradient at Pt1 and Pt2 with measurement, so the known error doesn't cover it.", "The remaining notes are on the crystal's structure and ground state.", "The crystal lies 11 meV per atom above another structure of this formula, one from OQMD in space group P2_1/m."]}, "run_times": {"this_property": ["r²SCAN single point with electric field gradients (10 atoms, 1,620 k-points): 47 s on 4 vCPUs (Intel Xeon).", "r²SCAN single point with electric field gradients on a coarser k-mesh as a check (10 atoms, 768 k-points): 52 s on 4 vCPUs (Intel Xeon).", "r²SCAN single point (10 atoms, 384 k-points): 32 s on 4 vCPUs (AMD EPYC).", "Together these used 8.7 vCPU-minutes."]}}